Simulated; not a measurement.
{"formula": "AgCuGe2Te4", "space_group": "Fmm2", "property": "band gap", "method": {"name": "HSE06, without phonons or spin–orbit coupling, but for the values that name the coupling", "program": "dft", "known_error": "In our tests HSE06 closed several narrow gaps, of up to 0.3 eV, and an optical one of 0.75 eV. A zero can also be false where the real crystal has a lower symmetry."}, "notes": ["The calculation keeps the crystal's symmetry, so it could miss a gap that needs orbitals or charges to order, or atoms to pair.", "The remaining notes are on the crystal's structure and ground state.", "r²SCAN+rVV10 puts Cu's and Ag's filled d levels too high, so such a compound's gap is typically 0.6 to 1.1 eV too narrow, and can close."], "values": {"band_gap_eV": 0.0, "band_gap_with_spin_orbit_eV": 0.0}, "structure": {"cell": {"a": 8.395, "b": 9.968, "c": 10.892}, "sites": [["Ag", "4a", 0, 0, 0], ["Cu", "4a", 0, 0, 0.4897], ["Ge", "8b", 0.25, 0.25, 0.2517], ["Te", "8c", 0, 0.2349, 0.5928], ["Te", "8d", 0.2388, 0, 0.3453]], "relaxed_in": "r²SCAN+rVV10", "starting_structure": "a calculated one from the Alexandria database"}, "ground_state": {"method": "r²SCAN+rVV10", "program": "dft", "energy_above_hull_meV_per_atom": 81, "band_gap_eV": 0.0, "band_gap_with_spin_orbit_eV": 0.0, "magnetic_order": "none"}, "notes_on_the_results": {"notes": ["The valence and conduction bands overlap, by at least 0.48 eV.", "When HSE06 is made self-consistent with spin–orbit coupling, any gap is still under 0.05 eV."]}, "run_times": {"this_property": ["HSE06 single point with band energies (8 atoms, 4×4×4 k-mesh, bands at 6 k-points): 45 s on 16 vCPUs (AMD EPYC).", "HSE06 single point (8 atoms, 4×4×4 k-mesh): 18 s on 16 vCPUs (AMD EPYC).", "HSE06+SOC single point with band energies (8 atoms, 4×4×4 k-mesh, bands at 2 k-points): 3.4 min on 32 vCPUs (AMD EPYC).", "Together these used 2.1 vCPU-hours."]}}